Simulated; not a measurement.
{"formula": "In2GaAs3", "space_group": "I-4m2", "property": "shifts of the vibrations at Γ with pressure", "method": {"name": "harmonic modes at Γ, from force constants by displacements in r²SCAN+rVV10, in cells with 1% less and more volume, with the shape and atoms relaxed", "program": "The DFT code, with our own scripts for the modes and their slopes", "known_error": "In our tests on 14 insulators without moments, half of 62 measured slopes, all under 10 cm⁻¹ per GPa, were met within 0.4, and nine in ten within 1.1."}, "notes": ["A Grüneisen parameter is −d ln ν/d ln V, and a slope is that times the frequency over the bulk modulus, both at zero pressure and 0 K.", "In our tests, two codes' Grüneisen parameters differed by up to 0.15 for lines above 170 cm⁻¹, and mostly by up to 0.4 for those from 90 to 150, and none under 90 was compared. For a line near 90 cm⁻¹ that pressure softens fast, they were −5.9 and −4.4.", "Polar modes are taken at their transverse frequencies."], "caution": "The crystal's structure or ground state is in some doubt; see the notes after the results.", "structure": {"cell": {"a": 4.19, "c": 17.892}, "sites": [["In", "4e", 0, 0, 0.3373], ["Ga", "2a", 0, 0, 0], ["As", "2c", 0, 0.5, 0.25], ["As", "4f", 0, 0.5, 0.5748]], "relaxed_in": "r²SCAN+rVV10", "starting_structure": "a calculated one from the Materials Project"}, "values": {"highest_mode_slope_cm-1_per_GPa": 4.1, "highest_mode_gruneisen_parameter": 1.06, "least_gruneisen_parameter_of_modes_from_50_cm-1": -1.6, "modes": [{"frequency_cm-1": 51, "symmetry": "E", "allowed_in": "Raman and infrared", "gruneisen_parameter": -1.6, "slope_cm-1_per_GPa": -1.3, "kinetic_energy_and_motion": "In 66%, As 32%"}, {"frequency_cm-1": 66, "symmetry": "E", "allowed_in": "Raman and infrared", "gruneisen_parameter": -0.8, "slope_cm-1_per_GPa": -0.8, "kinetic_energy_and_motion": "As 39%, Ga 38%, In 23%"}, {"frequency_cm-1": 138, "symmetry": "A1", "allowed_in": "Raman", "gruneisen_parameter": 1.2, "slope_cm-1_per_GPa": 2.6, "kinetic_energy_and_motion": "In 68%, As 32%"}, {"frequency_cm-1": 151, "symmetry": "B2", "allowed_in": "Raman and infrared", "gruneisen_parameter": 1.2, "slope_cm-1_per_GPa": 3.0, "kinetic_energy_and_motion": "As 48%, Ga 32%, In 20%"}, {"frequency_cm-1": 218, "symmetry": "E", "allowed_in": "Raman and infrared", "gruneisen_parameter": 1.43, "slope_cm-1_per_GPa": 4.9, "kinetic_energy_and_motion": "As 67%, In 33%; stretches In–As"}, {"frequency_cm-1": 221, "symmetry": "E", "allowed_in": "Raman and infrared", "gruneisen_parameter": 1.31, "slope_cm-1_per_GPa": 4.5, "kinetic_energy_and_motion": "As 67%, In 32%; stretches In–As"}, {"frequency_cm-1": 226, "symmetry": "B2", "allowed_in": "Raman and infrared", "gruneisen_parameter": 1.31, "slope_cm-1_per_GPa": 4.6, "kinetic_energy_and_motion": "As 64%, In 36%; stretches In–As"}, {"frequency_cm-1": 228, "symmetry": "A1", "allowed_in": "Raman", "gruneisen_parameter": 1.17, "slope_cm-1_per_GPa": 4.2, "kinetic_energy_and_motion": "As 68%, In 32%; stretches In–As"}, {"frequency_cm-1": 235, "symmetry": "E", "allowed_in": "Raman and infrared", "gruneisen_parameter": 1.7, "slope_cm-1_per_GPa": 6.2, "kinetic_energy_and_motion": "As 52%, Ga 47%; stretches Ga–As"}, {"frequency_cm-1": 248, "symmetry": "B2", "allowed_in": "Raman and infrared", "gruneisen_parameter": 1.06, "slope_cm-1_per_GPa": 4.1, "kinetic_energy_and_motion": "Ga 55%, As 45%; stretches Ga–As"}], "bulk_modulus_GPa": 64, "percent_change_of_axes_for_1_percent_of_volume": {"a": 0.35, "c": 0.31}}, "ground_state": {"method": "r²SCAN+rVV10", "program": "dft", "energy_above_hull_meV_per_atom": 21, "magnetic_order": "none"}, "notes_on_the_results": {"notes": ["A separate calculation of its harmonic spectrum, by frozen waves, found no imaginary mode at its own wavevectors.", "The remaining notes are on the crystal's structure and ground state.", "In r²SCAN+rVV10, a gap as narrow as this crystal's is often half the real one, or less."]}, "run_times": {"this_property": ["r²SCAN+rVV10 relaxation in a fixed cell, 5 runs (6 atoms, 243 k-points): from 9 s (1 step) to 24 s (4 steps) on 4 vCPUs (AMD EPYC), summing to 78 s.", "r²SCAN+rVV10 finite-difference Γ-point phonons with their ground state, 4 runs (6 atoms): from 27 s (243 k-points) to 2.6 min (1,125 k-points) on 16 vCPUs (AMD EPYC), summing to 6.9 min.", "Together these used 1.9 vCPU-hours."]}}